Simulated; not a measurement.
{"property": "charge levels of a point defect", "host": "fluorite CaF₂", "formula": "CaF2", "space_group": "Fm-3m", "defect": "O on a site of F", "symbol": "O_F", "method": "The defects' values and the gaps are calculated by DFT, and not measured. The main ones are the hybrid HSE06's, with PBE0's and r²SCAN's beside them where those were obtained. The program is the DFT code (and for some runs version 0.2.0), a plane-wave PAW code, at 420 eV, with one mean-value k-point in each supercell. In every functional the cell is held at r²SCAN's lattice, and the host's sites and the distances between them are r²SCAN's. At each charge r²SCAN relaxed many starts in the small cell (sites, bonds made or broken, spins and random moves), and the best of those in the main cell. HSE06 then relaxed the best few at the charges that might be stable, with further starts where a carrier might settle on one atom. PBE0, whose gap is wider, relaxed HSE06's lowest states again. Charged cells have Kumagai and Oba's correction (Phys. Rev. B 89, 195205), by our own code, with the static permittivity. Band edges are the perfect crystal's in the same functional, a hybrid's from a coarse mesh plus r²SCAN's change to a fine one, and they aren't shifted to the measured gap. As a check of the size, r²SCAN's lowest structures were relaxed again in the large cell. There is no spin–orbit coupling, dispersion term or vibrational energy. Each run's spin is collinear and fixed. Open shells with no net spin were tried only on dangling bonds in a covalent crystal, or where some moments had turned over by themselves. Holes on separate anions were mostly tried only with parallel spins, so their net spin is undecided.", "known_error": "Against 60 measured levels of pairs, most of them in Si and none a deep one in an oxide, this method's HSE06 missed by 0.09 eV on average and by at most 0.42, so close levels or spins may be in the wrong order, and 14 of the 60 came out metastable or at or beyond a band's edge. Against 18 measured binding energies HSE06 missed by 0.21 eV on average and by at most 0.74, nearly always binding too strongly. Other functionals' values weren't checked against measurements. Levels in wide-gap oxides and nitrides are probably less sure, since they move with the share of exact exchange. The large cell moved about 95% of r²SCAN's levels and bindings by 0.09 eV or less, though it tends to move a layered host's further. Searching 61 defects again, with three times the random moves, found a lower state in HSE06 for 5 of them, by 0.2 to 0.5 eV, and at 7 of 183 stable charges.", "definitions": "Each charge has the lowest sites, shape and spin that were found for it, so a level may join states on unlike sites. Levels are thermodynamic. Stable charges, structures and unlabelled values are HSE06's. A level at or just beyond an edge is of a localised state, and may lie inside the real gap, above all where HSE06's is too narrow. Another functional's values are for the same charges, from its own valence band, and may lie outside its own gap. They're left out where no such state was obtained in it, or its lowest isn't counted. A state isn't counted if a carrier has over 30% of its weight spread on the far half of the atoms, so shallow, hydrogen-like levels are missing, and such a donor or acceptor shows as charged across the gap. Nor is one in which the host breaks down at an extreme charge, by joining its anions with more holes than the parts bring or by further atoms leaving their sites, though most that have a milder charge's shape do count, as do most pairs with v_O at +2. Such states weren't searched in full. A state's energy is its cell's less the perfect cell's, with its electrons exchanged at the valence band's top and no reservoir for its atoms. Its nearest atoms are in Å from its middle. An atom's moment is the spin in its share of the cell, which can be a neighbour's dangling bond's. A small v is a vacancy.", "notes_with_values_in_HSE06_unless_they_name_another_method": ["Some of these results are doubtful; see the notes after them."], "band_gap_eV": {"HSE06": 9.45, "PBE0": 10.22, "r2SCAN": 8.03}, "stable_charges_in_HSE06": [2, 1, 0, -1], "charge_transition_levels": [{"transition": "(+2/+1)", "above_valence_band_eV": {"HSE06": 0.86, "PBE0": 1.25, "r2SCAN": -0.09, "r2SCAN_in_the_large_cell": -0.06}, "below_conduction_band_in_HSE06_eV": 8.59}, {"transition": "(+1/0)", "above_valence_band_eV": {"HSE06": 2.19, "PBE0": 2.58, "r2SCAN": 0.97, "r2SCAN_in_the_large_cell": 0.96}, "below_conduction_band_in_HSE06_eV": 7.27}, {"transition": "(0/-1)", "above_valence_band_eV": {"HSE06": 4.19, "PBE0": 4.6, "r2SCAN": 3.07, "r2SCAN_in_the_large_cell": 3.07}, "below_conduction_band_in_HSE06_eV": 5.26}], "states": [{"method": "HSE06", "charge": 2, "stable_for_fermi_levels_eV": [0.0, 0.86], "net_spin_μB": 1, "structure": "One O lies 0.34 Å from a 4-fold site of F, with 1 F at 1.37 Å and 3 Ca at 2.50 to 2.74 Å. One F lies between the sites, with 1 O at 1.37 Å, 2 Ca at 2.35 to 2.39 Å and 6 F at 2.69 to 3.02 Å. A 4-fold site of F is empty, 2.67 Å from the O and 1.33 Å from the F. Those two atoms are 1.37 Å apart. Its largest moments, in μB, are 0.70 on O and 0.22 on F.", "energy_eV": {"HSE06": 241.921}, "of_which_Kumagai_Oba_correction_eV": 0.948, "nearest_atoms": ["O -0.08 1.33 0.16", "F 0.14 -0.01 0.02", "F -0.13 1.42 2.28", "Ca 1.62 0.05 -1.81", "Ca -1.79 -0.01 1.43", "F -0.06 -3.75 -0.18", "F 0.01 -1.33 -2.67", "Ca 1.49 2.93 1.26", "Ca 1.39 -2.77 1.28", "F -2.59 -1.38 -0.14", "Ca -1.52 -2.79 -1.64", "F 2.49 -1.34 -0.22", "F -0.14 -1.32 2.37", "F -0.05 3.89 -0.16", "F -2.76 1.38 -0.14", "F 2.61 1.44 -0.24", "Ca -1.53 2.85 -1.61", "F 0.00 1.41 -2.64"], "next_state_found": {"method": "HSE06", "higher_by_eV": {"HSE06": 0.11}, "net_spin_μB": 1, "structure": "One O lies between the sites, with 1 F at 1.38 Å and 2 Ca at 2.37 to 2.75 Å. A 4-fold site of F is empty, 1.86 Å from the O. Its largest moments, in μB, are 0.72 on O and 0.20 on F."}}, {"method": "HSE06", "charge": 1, "stable_for_fermi_levels_eV": [0.86, 2.19], "net_spin_μB": 0, "structure": "One F lies between the sites, with 1 O at 1.47 Å, 2 Ca at 2.27 Å and 4 F at 2.79 to 2.80 Å. One O lies on a 4-fold site of F, with 1 F at 1.47 Å and 4 Ca at 2.48 to 2.51 Å. A 4-fold site of F is empty, 1.07 Å from the F and 2.54 Å from the O. Those two atoms are 1.47 Å apart.", "energy_eV": {"HSE06": 242.783}, "of_which_Kumagai_Oba_correction_eV": 0.228, "nearest_atoms": ["F -0.13 0.00 0.00", "O 1.34 0.00 0.01", "Ca 0.24 -1.58 -1.58", "Ca 0.25 1.58 1.58", "F -3.63 -0.01 -0.01", "Ca -2.62 1.44 -1.46", "Ca -2.62 -1.45 1.44", "Ca 2.86 -1.41 1.41", "Ca 2.86 1.41 -1.41", "F -1.22 2.57 0.04", "F -1.22 0.04 2.57", "F -1.22 -2.58 -0.05", "F -1.22 -0.05 -2.58", "F 4.03 0.00 0.00", "F 1.52 -2.76 -0.05", "F 1.52 -0.05 -2.76", "F 1.52 0.05 2.78", "F 1.52 2.78 0.05"], "next_state_found": {"method": "HSE06", "higher_by_eV": {"HSE06": 0.1}, "net_spin_μB": 2, "structure": "One O lies 0.40 Å from a 4-fold site of F, with 5 F at 2.10 to 2.65 Å and 4 Ca at 2.40 to 2.78 Å. Its largest moments, in μB, are 1.70 on O and 0.20 on F."}}, {"method": "HSE06", "charge": 0, "stable_for_fermi_levels_eV": [2.19, 4.19], "net_spin_μB": 1, "structure": "One O lies on a 4-fold site of F, with 4 Ca at 2.39 Å and 6 F at 2.61 to 2.78 Å. Its largest moments, in μB, are 0.92 on O.", "energy_eV": {"HSE06": 244.968}, "of_which_Kumagai_Oba_correction_eV": 0, "nearest_atoms": ["O 0.00 0.00 0.00", "Ca 1.33 -1.40 1.40", "Ca -1.33 1.40 1.40", "Ca 1.33 1.40 -1.40", "Ca -1.33 -1.40 -1.40", "F -2.61 0.00 0.00", "F 2.61 0.00 0.00", "F 0.00 0.00 2.78", "F 0.00 -2.78 0.00", "F 0.00 2.78 0.00", "F 0.00 0.00 -2.78"]}, {"method": "HSE06", "charge": -1, "stable_for_fermi_levels_eV": [4.19, 9.45], "net_spin_μB": 0, "structure": "One O lies on a 4-fold site of F, with 4 Ca at 2.21 Å and 6 F at 2.83 to 2.84 Å.", "energy_eV": {"HSE06": 249.158}, "of_which_Kumagai_Oba_correction_eV": 0.231, "nearest_atoms": ["O 0.00 0.00 0.00", "Ca -1.27 -1.27 -1.27", "Ca 1.27 1.27 -1.28", "Ca -1.28 1.27 1.27", "Ca 1.28 -1.28 1.27", "F 0.00 -0.01 2.83", "F 0.00 2.83 -0.01", "F 0.00 0.00 -2.84", "F 2.84 -0.01 0.00", "F 0.00 -2.84 0.00", "F -2.84 0.00 0.01"]}, {"method": "HSE06", "charge": -2, "stable_for_fermi_levels_eV": null, "net_spin_μB": 1, "structure": "One O lies on a 4-fold site of F, with 4 Ca at 2.15 to 2.20 Å. No atom near it has a moment of 0.1 μB.", "energy_eV": {"HSE06": 259.468}, "of_which_Kumagai_Oba_correction_eV": 0.9}], "search": {"charges_tried": [-3, -2, -1, 0, 1, 2, 3], "r2SCAN_relaxations_in_the_small_cell": 473, "r2SCAN_relaxations_in_the_main_cell": 48, "HSE06_relaxations": 22}, "host_crystal": {"lattice": "relaxed in r²SCAN", "primitive_cell_Å": ["2.7193 -2.7193 0.0000", "-2.7193 0.0000 -2.7193", "2.7193 2.7193 0.0000"], "atoms_Å": ["Ca 0.0000 0.0000 0.0000", "F 1.3596 -1.3596 -1.3596", "F 1.3596 1.3596 -1.3596"], "static_permittivity_in_r2SCAN_xx_yy_zz": [7.2, 7.2, 7.2], "supercells": {"small": {"atoms": 72, "nearest_image_Å": 10.2}, "main": {"atoms": 120, "nearest_image_Å": 12.8, "matrix": [[-4, -3, -1], [-2, 2, 1], [-2, -3, -4]], "k_point": [0.23, -0.23, 0.25]}, "large": {"atoms": 240, "nearest_image_Å": 16.3}}}, "notes_on_the_results": {"notes_with_values_in_HSE06_unless_they_name_another_method": ["O_F(+2) has more of the host's atoms off their sites than at -1, so its further carriers may be held by the rearranged host as much as by the defect.", "O_F(+1) has more of the host's atoms off their sites than at -1, so its further carriers may be held by the rearranged host as much as by the defect.", "In HSE06 the host traps a hole by itself, 0.40 eV from the band's edge, so a further one that a defect holds no more than 0.05 eV deeper isn't counted."]}, "run_times": ["search of many r²SCAN relaxations, four at a time, in the small cell, 7 runs (72 atoms): 780 to 2,586 s each on 16 vCPUs (AMD EPYC).", "r²SCAN relaxation, in the main cell, 49 runs: 36 to 325 s each on 8 vCPUs (AMD EPYC).", "HSE06 band edges, in the primitive cell (3 atoms): 7 s on 32 vCPUs (AMD EPYC).", "r²SCAN band edges, in the primitive cell, 2 runs (3 atoms): 5 to 17 s each on 32 vCPUs (AMD EPYC).", "HSE06 relaxation, in the main cell, 23 runs: 5 to 17 s each on one H100.", "r²SCAN relaxation, in the large cell, 6 runs: 4 to 10 s each on one H100.", "PBE0 relaxation, in the main cell, 6 runs: 5 to 8 s each on one H100.", "PBE0 band edges, in the primitive cell (3 atoms): 6 s on 32 vCPUs (AMD EPYC)."]}